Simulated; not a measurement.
{"formula": "Ba3CrS5", "space_group": "P6_3/mcm", "property": "band gap", "method": {"name": "HSE06, without phonons or spin–orbit coupling", "program": "dft", "known_error": "In our tests HSE06 left no gap in two magnets that are measured to have one of about 1 eV or more."}, "notes": ["The calculation keeps the crystal's symmetry, so it could miss a gap that needs orbitals or charges to order, or atoms to pair.", "The remaining notes are on the crystal's structure and ground state.", "Without a U, r²SCAN+rVV10 can turn an insulating sulfide or selenide with moments into a metal, as r²SCAN did GaV₄S₈ in our tests, though most such metals had no gap in HSE06 either.", "r²SCAN+rVV10 can give a metal moments that are too large, or that the real one lacks, and can choose the wrong order."], "values": {"band_gap_eV": 0.0}, "structure": {"cell": {"a": 9.159, "c": 6.05}, "sites": [["Ba", "6g", 0.3827, 0, 0.25], ["Cr", "2b", 0, 0, 0], ["S", "4d", "1/3", "2/3", 0], ["S", "6g", 0.788, 0, 0.25]], "relaxed_in": "r²SCAN+rVV10", "starting_structure": "a calculated one from the Materials Project"}, "ground_state": {"method": "r²SCAN+rVV10", "program": "dft", "energy_above_hull_meV_per_atom": 48, "band_gap_eV": 0.0, "magnetic_order": "ferrimagnetic"}, "notes_on_the_results": {"notes": ["Neither spin has a gap at the Fermi level in HSE06.", "The remaining notes are on the crystal's structure and ground state.", "The crystal's relaxation began in space group P6_3cm with 18 atoms in the primitive cell, and ended within 0.03 Å of the higher symmetry of space group P6_3/mcm."]}, "run_times": {"this_property": ["HSE06 single point with band energies (18 atoms, 45 k-points, bands at 8 k-points, spin-polarised): 11 min on 16 vCPUs (AMD EPYC).", "HSE06 single point with band energies (18 atoms, 45 k-points, bands at 8 k-points, spin-polarised): 6.4 min on 32 vCPUs (AMD EPYC).", "PBEsol+U single point, 6 runs (18 atoms, 12 k-points, spin-polarised): 12 to 17 s each on 4 vCPUs (AMD EPYC), summing to 89 s.", "PBEsol+U search for the lowest filling of the orbitals (18 atoms, 12 k-points, spin-polarised, light settings): 13 s on 4 vCPUs (AMD EPYC).", "Together these used 6.4 vCPU-hours."]}}